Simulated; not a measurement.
{"formula": "Cu2NiSi", "space_group": "P4/mmm", "property": "Bader charges", "method": {"name": "r²SCAN, with Bader's analysis of the density", "program": "our DFT code", "known_error": "In our tests on over 100 crystals, our DFT code's and VASP's mean charges of an element differed by 0.01 e in the median, and by about 0.3 e at most, in perchlorates, where our DFT code's match a calculation with all the electrons."}, "notes": ["A Bader charge is not an oxidation state: in a salt it's usually smaller, and in an alloy it also counts how the atoms share the space.", "Our own script averages the atoms' charges, and gives any maximum of the density on a bond between two like atoms of a non-metal or metalloid to those atoms.", "Electrons between the atoms, as in an electride, count as an atom's unless the density has a maximum there."], "structure": {"cell": {"a": 3.478, "c": 3.689}, "sites": [["Cu", "2e", 0, 0.5, 0.5], ["Ni", "1a", 0, 0, 0], ["Si", "1c", 0.5, 0.5, 0]], "relaxed_in": "r²SCAN", "starting_structure": "a calculated one from the Alexandria database"}, "values": {"mean_charges_e": {"Cu": 0.0, "Ni": -0.18, "Si": 0.18}, "mean_basin_volumes_Å3": {"Cu": 10.6, "Ni": 11.1, "Si": 12.3}}, "ground_state": {"method": "r²SCAN", "program": "our DFT code", "energy_above_hull_meV_per_atom": 78, "magnetic_order": "none"}, "run_times": {"this_property": ["Our DFT code, r²SCAN single point with Bader charges (4 atoms, 4,608 k-points): 14 s on 4 vCPUs (AMD EPYC)."]}}